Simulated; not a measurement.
{"formula": "CaBiO3", "space_group": "R3", "property": "Pockels effect", "method": {"name": "r²SCAN perturbation theory for χ⁽²⁾, the Raman tensors, the Born charges and the vibrations at Γ, in a clamped cell at 0 K and at low optical frequency", "program": "The DFT code, with our own scripts for combining those by Veithen, Gonze and Ghosez's formula", "known_error": "In our tests on three crystals whose gaps in r²SCAN are under 1.5 eV, CdSe's r was 0.9 times the measured one, GaAs's 1.4 times, and CuCl's had the wrong sign."}, "notes": ["r is in Voigt's notation, with x along a and z along c. Symmetry gives the entries that aren't listed, and all change sign in the inverted crystal.", "Each largest value is over all polarisations of the light and directions of the field. The field's sense, which isn't given, is the one that makes r positive, and its parts' signs follow that.", "A field E changes the refractive index n by −n³rE/2.", "Where a cation has a lone pair, as Pb, Bi and Sn can, r²SCAN can greatly overstate the polar distortion, as it did in PbTiO₃ and Sn₂P₂S₆.", "The tests that give the known error had no compound of Bi.", "The values leave out spin–orbit coupling.", "The remaining notes are on the crystal's structure and ground state.", "The gap in r²SCAN is typically 20 to 30% too narrow, by our tests."], "values": {"largest_r_pm_per_V": 10.4, "largest_n3r_pm_per_V": 155, "largest_n3r_over_the_permittivity_along_the_field_pm_per_V": 7.11, "of_the_largest_r": {"light_polarised": "at θ = 47° from z and φ = −25° from x", "field": "at θ = 31° from z and φ = −12° from x", "electrons_part_pm_per_V": -0.34, "ions_part_pm_per_V": 10.8, "clamped_permittivity_along_the_field": 22.1, "vibrations_that_give_most": [{"frequency_cm-1": 114, "part_pm_per_V": 7.51, "kinetic_energy": "77% on Bi, 12% on Ca and 11% on O"}, {"frequency_cm-1": 216, "part_pm_per_V": 2.82, "kinetic_energy": "61% on Ca and 39% on O"}, {"frequency_cm-1": 126, "part_pm_per_V": 2.11, "kinetic_energy": "83% on Bi and 12% on O"}]}, "of_the_largest_n3r_over_the_permittivity": {"light_polarised": "at θ = 48° from z and φ = −25° from x", "field": "at θ = 40° from z and φ = −12° from x", "refractive_index": 2.458, "r_pm_per_V": 10.3, "electrons_part_pm_per_V": -0.12, "ions_part_pm_per_V": 10.4, "clamped_permittivity_along_the_field": 21.5, "vibrations_that_give_most": [{"frequency_cm-1": 114, "part_pm_per_V": 6.63, "kinetic_energy": "77% on Bi, 12% on Ca and 11% on O"}, {"frequency_cm-1": 126, "part_pm_per_V": 2.7, "kinetic_energy": "83% on Bi and 12% on O"}]}, "r_pm_per_V": {"r33": 9.63, "r13": 8.43, "r51": 3.77, "r22": 2.36, "r11": 1.26, "r41": -0.92}, "electrons_parts_pm_per_V": {"r33": -2.28, "r13": 0.34, "r51": 0.33, "r22": 0.58, "r11": 0.78, "r41": 0.0}, "ions_parts_pm_per_V": {"r33": 11.9, "r13": 8.09, "r51": 3.44, "r22": 1.78, "r11": 0.49, "r41": -0.92}, "refractive_indices_for_light_polarised": {"across c": 2.449, "along c": 2.469}}, "structure": {"cell": {"a": 5.818, "c": 15.287}, "sites": [["Ca", "3a", 0, 0, 0], ["Ca", "3a", 0, 0, 0.494], ["Bi", "3a", 0, 0, 0.2181], ["Bi", "3a", 0, 0, 0.7081], ["O", "9b", 0.0443, 0.7081, 0.7734], ["O", "9b", 0.0612, 0.3761, 0.2813]], "relaxed_in": "r²SCAN", "starting_structure": "a calculated one from the Alexandria database"}, "ground_state": {"method": "r²SCAN", "program": "dft", "energy_above_hull_meV_per_atom": 20, "magnetic_order": "none"}, "notes_on_the_results": {"notes": ["The electrons' response keeps r²SCAN's own gap, which is about 1.2 eV on its k-mesh, though a mesh can miss the band edges. The cell is clamped, as above its acoustic resonances, so the part that a piezoelectric strain adds is left out.", "The product n³r is largest for about the same light and field as r.", "The remaining notes are on the crystal's structure and ground state.", "The crystal lies 20 meV per atom above another structure of this formula, one from OQMD in space group R3 too but with its atoms arranged differently."]}, "run_times": {"this_property": ["r²SCAN DFPT Raman tensors and χ⁽²⁾ with their ground state (10 atoms, 4×4×4 k-mesh, 5×5×5 k-mesh for the density and further k-points of its own for the field's response): 58 s on 16 vCPUs (AMD EPYC).", "r²SCAN DFPT Γ-point phonons, permittivity and Born charges with their ground state (10 atoms, 100 k-points, further k-points of its own for the field's response): 16 s on 16 vCPUs (AMD EPYC).", "Together these used 20 vCPU-minutes."]}}